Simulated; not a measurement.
{"formula": "ScTi5In6", "space_group": "Immm", "property": "altermagnetism and spin splitting", "method": {"name": "r²SCAN", "program": "dft", "known_error": "Its classing of a given order agreed with a second analysis for all 137 antiferromagnets in our tests, so it is as sure as the calculated order and structure."}, "notes": ["The remaining notes are on the crystal's structure and ground state.", "r²SCAN can give a metal moments that are too large, or that the real one lacks, and can choose the wrong order."], "caution": "The crystal's structure or ground state is in some doubt; see the notes after the results.", "values": {"is_altermagnet": false, "largest_spin_moment_within_a_sphere_μB": 1.23}, "structure": {"cell": {"a": 4.262, "b": 8.687, "c": 12.806}, "sites": [["Sc", "2a", 0, 0, 0], ["Ti", "2d", 0.5, 0, 0.5], ["Ti", "4i", 0, 0, 0.3328], ["Ti", "4j", 0.5, 0, 0.1711], ["In", "4h", 0, 0.2454, 0.5], ["In", "8l", 0, 0.252, 0.1671]], "relaxed_in": "r²SCAN", "starting_structure": "a calculated one from the Alexandria database"}, "ground_state": {"method": "r²SCAN", "program": "dft", "energy_above_hull_meV_per_atom": 0, "magnetic_order": "antiferromagnetic", "kind_of_order_is_decided_in_this_method": false}, "notes_on_the_results": {"notes": ["In the calculated order, spins are parallel out to 4.28 Å, and opposed in all of the Ti2–Ti3 pairs at 4.34 Å and in none of the Ti3–Ti3 pairs at 4.38 Å. That leaves out the Ti atoms with smaller moments. An element's sites are numbered as they come in the structure. The real crystal's pattern can be another.", "It isn't an altermagnet, since a translation takes one spin's atoms to the other's, which makes the two spins' bands the same at every k-point. None of the orders that were searched is one.", "The remaining notes are on the crystal's structure and ground state.", "The magnetic order is undecided, since the lowest states are too close to rank with confidence."]}}